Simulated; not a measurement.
{"formula": "Mg2AuSn", "space_group": "P4/mmm", "property": "optical response and colour of a metal", "method": {"name": "r²SCAN", "program": "dft", "known_error": "In our tests on 21 metals, its reflectance near 633 nm missed the measured one by 4 percentage points in the median, but by 19 to 28 in copper, TiN and AuAl₂, and in an earlier test by 38 in VN."}, "notes": ["The spectrum is that of independent particles, without local fields or spin–orbit coupling. The free electrons' damping isn't calculated, but taken as 0.1 eV. The transitions between bands are smeared by 0.1 eV, and their lifetimes, which would smooth peaks and dips, are left out.", "A reflectance is a flat surface's at normal incidence, and the colour is that of its mirror reflection in daylight. They and ε are means over polarisations. The film is free-standing and has that mean ε, and the sunlight is AM1.5G. The sphere is far smaller than the wavelength, and a value for a range is a mean over photon energy. The dip is the lowest clear local minimum from 390 to 750 nm, and its place is only rough.", "r²SCAN puts the filled d bands of Au too high, so any transitions from them begin too low, in a true metal by some tenths of an eV.", "The lowest plasmon is taken as the first energy at which ε₁ rises through zero with an ε₂ under 2, or under 5 if that zero is sharp. The strongest peak of energy loss can lie far higher. Over 8 eV ε₁ often grazes zero, so the plasmon can be many eV wide, and another zero could have counted. Its energy hasn't been tested against measurement."], "structure": {"cell": {"a": 3.274, "c": 7.695}, "sites": [["Mg", "2g", 0, 0, 0.2077], ["Au", "1c", 0.5, 0.5, 0], ["Sn", "1d", 0.5, 0.5, 0.5]], "relaxed_in": "r²SCAN", "starting_structure": "a calculated one from the Alexandria database"}, "values": {"unscreened_plasma_energy_of_free_electrons_eV": 9.15, "least_unscreened_plasma_energy_over_polarisations_eV": 8.05, "polarisation_of_plasmon_and_onset": "across c", "lowest_plasmon_eV": 12.18, "interband_onset_eV": null, "reflectance_percent": {"450 nm": 74, "550 nm": 75, "633 nm": 84, "650 nm": 85}, "permittivity_at_633_nm": {"ε1": -20, "ε2": 9.2}, "dip_in_reflectance": {"wavelength_nm": 500, "reflectance_percent": 67}, "interband_ε2": {"0.5 eV": 46, "0.75 eV": 34, "1 eV": 20, "1.25 eV": 19, "1.5 eV": 11, "2 eV": 8.1, "3 eV": 6.9, "5 eV": 3.3}, "plasmonic_quality_−ε1/ε2_at_633_nm": 2.2, "colour_CIELAB": {"L*": 90, "a*": 7, "b*": 2, "C*": 8}, "sunlight_absorbed_by_an_opaque_piece_percent": 15, "daylight_through_a_10_nm_film_percent": 30, "width_of_hyperbolic_range_eV": 0.0, "absorption_of_a_small_sphere_in_water_um2_per_um3": {"400 to 700 nm": 12, "700 to 1350 nm": 1.2}, "mean_interband_ε2_from_800_to_2500_nm": 26}, "ground_state": {"method": "r²SCAN", "program": "dft", "energy_above_hull_meV_per_atom": 86, "magnetic_order": "none"}, "notes_on_the_results": {"notes": ["The free electrons' plasma energy is 9.15 eV (9.7 across c and 8.1 along c). The plasmon is given for light polarised across c, where the crystal conducts best. With the transitions between bands, the lowest plasmon lies at 12.18 eV, where that polarisation's ε₁ rises through zero and ε₂, with the free electrons' part, is 0.75.", "Up to 8 eV, the mean ε₂ of the transitions between bands has local peaks of 15 at 2.6 eV and 3.3 at 5.0 eV. For light polarised across c, the ε₂ of the transitions between bands is already over 1 at 0.3 eV, the lowest energy that is looked at, so no onset is given. A clear window, in which it stays under 1 just above the plasmon, is looked for only where the plasmon lies under 5 eV.", "At 633 nm, by axis, ε is −22 + 6.4i across c and −16 + 15i along c. Depending on the polarisation, it reflects 89% across c and 74% along c, a contrast of 15 points.", "Between 0.5 and 5 eV, a small sphere of it in water absorbs with its most prominent peak at 2.44 eV, where its cross-section for each volume is 16 μm² per μm³ and ε is −11 + 9.4i for the polarisation that absorbs most. By 5 eV that cross-section has risen further, to 174. The sphere's plasmon needs ε₁ near −3.5 and a small ε₂."]}, "run_times": {"this_property": ["r²SCAN single point with independent-particle optics (4 atoms, 726 k-points, 363-point k-mesh for the optics, 53 bands, k·p interpolation between the k-points): 29 s on 4 vCPUs (AMD EPYC)."]}}